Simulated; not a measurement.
{"material": "amorphous Ge₃₀As₂₁Te₂₇S₂₂", "family": "selector and phase-change alloys", "design": {"base": "Ge", "second": "Te", "second_percent": 27, "third": "As", "third_percent": 21, "fourth": "S", "fourth_percent": 22}, "nominal_atomic_percent": {"As": 21.0, "Ge": 30.0, "S": 22.0, "Te": 27.0}, "method": "One cell of this glass, which learned potentials quenched from the melt and DFT then relaxed. One cell's values scatter about the glass's. The melts were cooled under a load, which was chosen to bring six trial glasses near their measured densities. So fast a quench leaves more disorder than a real glass has, and the composition may really crystallise or unmix. VASP then calculated the cells in r²SCAN+rVV10 at one k-point, without spin. A cell counts as relaxed if no force is over 0.15 eV/Å. A learned potential proposes how the ions follow a strain or a field, and directions in which it slides are pinned. That can leave one cell's modulus a fifth too high. The moduli are Voigt's averages, an upper bound. Neighbours are counted within 0.4 Å of the sum of their covalent radii but not across four-membered rings, and their means are over the atoms. The mean bond length averages each kind of bond's median. The formation energy is from the elements' crystals and molecules, whose runs had their own cutoff and k-meshes, with no correction. The electrons' responses are plain r²SCAN's. The spectrum is of independent electrons on a finer mesh, with the empty bands raised by HSE06's shift. Tauc's line is fitted where α is 100,000 to 400,000 per cm. The index is at 1550 nm, from that spectrum alone. The index leaves out the defects' absorption, below the Tauc gap or under 0.25 eV in r²SCAN. A nearly gapless cell's index can be a fifth from the others'.", "check_against_measurements": {"summary": "Against measurements on chalcogenide films and glasses, this method's mean error, and its root-mean-square error in a change, were: density 3% low and 4% (32 cases, and 1 with no value); Young's modulus 14% low and 20% (32 cases); index 7% high and 11% (18 cases); dielectric constant κ 4% high and 24% (8 cases, and 2 with no value); Tauc gap 22% low and 29% (27 cases). Over amorphous materials of all sorts, they were 1% high and 2% for 50 bond lengths, and 1% high and 13% for 53 coordination numbers. Between like materials the Tauc gap did no better than predicting no change. There were too few cases to judge dielectric constant κ. No formation energy or thermal conductivity was compared.", "properties": {"density": {"bar": "met", "least_change_taken_as_resolved": "10%"}, "Young's modulus": {"bar": "missed, with an error in a change of 20%, against a bar of 13% and 44% for predicting no change", "least_change_taken_as_resolved": "22%"}, "refractive index": {"bar": "missed, with an error in a change of 11%, against a bar of 3.5% and 22% for predicting no change", "least_change_taken_as_resolved": "13%"}, "mean bond length": {"bar": "missed, with an error in a change of 2.7% among films, against a bar of 2% and 22% for predicting no change", "least_change_taken_as_resolved": "4%"}, "mean coordination number": {"bar": "missed, with an error in a change of 13% (15% among films), against a bar of 10% and 69% for predicting no change", "least_change_taken_as_resolved": "17%"}}, "failed": {"Tauc gap, between like materials": "an error in a change of 29%, against a bar of 9% and 24% for predicting no change"}}, "atoms_in_the_cell": {"As": 20, "Ge": 29, "S": 21, "Te": 26}, "density_g_per_cm3": 4.452, "youngs_modulus_gpa": 21.93, "mean_coordination": 2.812, "mean_bond_length_angstrom": 2.477, "formation_energy_ev_per_atom": -0.022, "static_dielectric_constant": 14.5, "refractive_index": 3.319, "tauc_gap_ev": 0.978, "bulk_modulus_gpa": 16.709, "shear_modulus_gpa": 8.558, "electronic_dielectric_constant": 9.659, "hse06_gap_between_levels_at_gamma_ev": 1.028, "failures": [], "structure_from_the_learned_potential": {"cubic_cell_side_angstrom": 14.097, "positions_angstrom": {"As": [[10.997, 13.66, 5.994], [8.051, 2.935, 1.224], [7.598, 2.478, 4.457], [5.173, 9.871, 6.99], [9.569, 6.063, 7.569], [7.564, 4.33, 9.86], [6.203, 1.31, 1.252], [5.419, 7.426, 6.779], [10.035, 4.464, 9.449], [2.944, 1.69, 2.809], [13.394, 11.183, 10.257], [11.046, 11.294, 9.454], [8.276, 11.361, 13.578], [2.744, 9.992, 7.055], [3.051, 0.059, 10.565], [8.536, 3.595, 12.98], [12.844, 12.632, 12.16], [2.462, 8.835, 9.243], [7.385, 4.931, 7.448], [2.253, 6.164, 1.429]], "Ge": [[0.306, 12.566, 8.524], [11.084, 9.564, 5.461], [12.96, 8.901, 3.221], [9.428, 8.38, 13.551], [12.577, 7.813, 0.972], [2.331, 13.151, 0.134], [3.236, 4.895, 5.257], [13.341, 5.563, 7.186], [0.701, 7.382, 14.049], [1.76, 3.474, 3.971], [1.252, 1.749, 9.664], [10.05, 5.913, 3.475], [9.175, 5.863, 13.878], [3.28, 6.921, 7.954], [8.495, 2.9, 6.705], [11.581, 11.421, 7.016], [7.859, 11.204, 5.4], [4.858, 6.988, 11.046], [3.141, 4.529, 13.712], [10.086, 1.506, 1.261], [1.099, 11.776, 2.919], [0.49, 11.657, 13.579], [9.944, 3.39, 4.046], [9.388, 13.761, 7.848], [12.986, 5.884, 10.231], [2.378, 2.068, 7.145], [9.192, 13.102, 4.376], [2.64, 12.278, 7.844], [5.91, 0.511, 12.979]], "S": [[8.147, 1.452, 8.353], [4.543, 9.049, 10.183], [4.35, 13.066, 9.011], [1.743, 6.152, 6.51], [13.867, 0.586, 8.242], [11.593, 9.052, 13.485], [13.225, 7.434, 8.672], [10.847, 5.837, 11.044], [0.634, 2.742, 5.746], [11.462, 2.151, 2.909], [10.681, 13.524, 9.669], [11.574, 10.645, 3.552], [10.678, 3.155, 6.209], [4.249, 3.357, 6.497], [8.432, 9.667, 11.998], [13.788, 11.251, 6.786], [12.396, 7.781, 5.115], [7.353, 0.257, 4.689], [3.096, 12.286, 2.046], [13.513, 11.85, 1.435], [13.334, 4.074, 9.0]], "Te": [[5.953, 11.008, 0.648], [8.656, 8.685, 5.418], [4.69, 3.435, 1.761], [4.679, 6.83, 4.34], [0.564, 13.869, 4.408], [1.394, 9.304, 3.567], [10.892, 2.362, 12.978], [8.058, 13.52, 11.997], [5.441, 10.802, 4.55], [3.789, 5.09, 9.689], [11.435, 5.406, 1.081], [7.681, 11.817, 7.927], [8.531, 8.894, 1.857], [9.751, 13.071, 1.808], [0.208, 5.02, 2.685], [3.004, 13.801, 5.701], [1.479, 1.473, 0.553], [7.7, 6.14, 2.006], [7.51, 6.724, 10.934], [1.858, 9.504, 13.052], [4.429, 12.408, 12.791], [4.753, 1.961, 11.156], [8.495, 8.18, 8.662], [0.463, 5.515, 12.263], [4.703, 6.817, 13.605], [13.899, 0.917, 12.017]]}}, "structure_relaxed_by_dft": {"cubic_cell_side_angstrom": 14.15, "positions_angstrom": {"As": [[11.049, 13.671, 6.022], [8.055, 2.768, 1.237], [7.674, 2.615, 4.535], [5.201, 9.927, 6.93], [9.614, 6.107, 7.621], [7.585, 4.418, 9.967], [6.164, 1.207, 1.057], [5.526, 7.452, 6.805], [10.074, 4.521, 9.533], [2.896, 1.694, 2.702], [13.443, 11.132, 10.281], [11.102, 11.231, 9.45], [8.38, 11.582, 13.53], [2.765, 9.991, 7.039], [2.833, 0.01, 10.492], [8.594, 3.721, 13.165], [12.828, 12.557, 12.195], [2.512, 8.879, 9.253], [7.425, 4.939, 7.531], [2.385, 6.303, 1.495]], "Ge": [[0.314, 12.551, 8.543], [11.158, 9.567, 5.502], [13.112, 8.868, 3.305], [9.423, 8.502, 13.814], [12.687, 7.827, 1.038], [2.298, 13.178, 0.056], [3.262, 4.837, 5.352], [13.378, 5.586, 7.335], [0.744, 7.377, 14.124], [1.78, 3.489, 3.965], [1.174, 1.737, 9.508], [10.024, 6.019, 3.573], [9.092, 5.983, 0.14], [3.377, 6.946, 7.988], [8.596, 2.887, 6.785], [11.656, 11.422, 7.024], [7.897, 11.296, 5.313], [4.957, 7.122, 11.128], [3.219, 4.655, 13.796], [10.147, 1.442, 1.243], [1.118, 11.778, 2.883], [0.478, 11.631, 13.589], [10.042, 3.489, 4.11], [9.437, 13.771, 7.877], [13.004, 5.909, 10.401], [2.292, 1.997, 7.117], [9.29, 13.171, 4.3], [2.642, 12.309, 7.789], [5.796, 0.523, 12.83]], "S": [[8.34, 1.478, 8.486], [4.594, 9.155, 10.197], [4.291, 13.212, 8.954], [1.8, 6.121, 6.617], [13.802, 0.479, 8.215], [11.639, 9.03, 13.625], [13.296, 7.45, 8.829], [10.856, 5.873, 11.181], [0.592, 2.727, 5.705], [11.444, 2.106, 2.973], [10.658, 13.441, 9.739], [11.778, 10.65, 3.619], [10.784, 3.171, 6.277], [4.188, 3.286, 6.667], [8.601, 9.717, 12.089], [13.867, 11.213, 6.812], [12.504, 7.784, 5.213], [7.472, 0.377, 4.403], [3.092, 12.293, 1.961], [13.567, 11.697, 1.408], [13.261, 4.093, 9.141]], "Te": [[6.135, 10.998, 0.566], [8.718, 8.761, 5.377], [4.717, 3.361, 1.718], [4.747, 6.737, 4.41], [0.464, 13.837, 4.348], [1.508, 9.328, 3.595], [10.937, 2.458, 13.086], [7.921, 13.709, 11.748], [5.466, 10.82, 4.476], [3.915, 5.181, 9.796], [11.464, 5.477, 1.201], [7.576, 11.971, 7.823], [8.473, 9.661, 1.791], [10.014, 13.035, 1.745], [0.312, 5.212, 2.795], [2.92, 13.795, 5.592], [1.356, 1.429, 0.483], [7.634, 6.025, 2.29], [7.619, 6.837, 10.983], [1.851, 9.466, 13.029], [4.39, 12.446, 12.784], [4.355, 1.986, 11.207], [8.572, 8.247, 8.688], [0.45, 5.425, 12.41], [4.863, 6.868, 13.694], [13.824, 0.811, 11.971]]}}, "run_times": ["melt and quench on a learned NEP in LAMMPS, and an anneal on PET-MAD-S 1.6, 6 runs (96 to 104 atoms): 810 to 995 s each on 4 vCPUs (Intel Xeon).", "r²SCAN+rVV10 relaxation in VASP, 6 runs (96 to 104 atoms): 503 to 1,821 s each on 16 vCPUs (AMD EPYC, Intel Xeon).", "r²SCAN response to a field in VASP, 3 runs (96 to 104 atoms): 1,148 to 4,193 s each on 16 vCPUs (AMD EPYC, Intel Xeon).", "r²SCAN+rVV10 force constants in VASP, 2 runs (96 atoms): 374 to 531 s each on 16 vCPUs (AMD EPYC, Intel Xeon).", "r²SCAN+rVV10 elastic constants in VASP, 6 runs (96 to 104 atoms): 793 to 1,221 s each on 16 vCPUs (AMD EPYC, Intel Xeon).", "HSE06 levels in VASP, 4 runs (96 to 104 atoms): 132 to 267 s each on 16 vCPUs (AMD EPYC, Intel Xeon).", "r²SCAN optical spectrum in VASP, 4 runs (96 to 104 atoms): 428 to 819 s each on 16 vCPUs (AMD EPYC, Intel Xeon).", "r²SCAN response to a field in VASP, with no result: 9,980 s on 16 vCPUs (AMD EPYC)."]}